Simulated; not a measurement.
{"material": "amorphous Ga₀.₇Ta₀.₃O₁.₈ on InP", "family": "amorphous insulators on silicon, germanium and other cubic channels", "design": {"channel": "InP", "host": "Ga", "guest": "Ta", "share": 0.3, "nitrogen": 0}, "what": "one periodic stack of amorphous Ga₀.₇Ta₀.₃O₁.₈ and InP(001), with two interfaces", "formula": "Ga39In48Ta17O113P40", "method": "A stack is periodic, with two abrupt interfaces on InP(001), and has no native oxide, interlayer, hydrogen or fixed charge. Both of the channel's faces end in In. The insulator has just enough extra anions to take the electrons of the faces' cut bonds. The insulator was melted and quenched between the faces by the learned potential PET-MAD, with every mass set to 25 u, under restraints that keep the channel whole, its back bonds free of anions, the anions apart and the film unpolarised. Then r²SCAN relaxed it for up to about eight steps at one k-point, with the channel's inner planes held, and lined up the two sides by the potentials at their atoms. The insulator's edges are medians over 6 cells of the glass alone, which PET-MAD quenched and r²SCAN relaxed. They are from PBE0 with 1/ε∞ of exact exchange, in one snapshot of PET-MAD's zero-point and 300 K vibrations. The channel's edges are HSE06's at r²SCAN's lattice, with the valence edge raised as spin–orbit coupling raises r²SCAN's. The code is our DFT code, but for the channel's lattice and spin–orbit shift and the glass's ε∞, which are VASP's.", "check_against_measurements": {"summary": "This method failed its check, against internal photoemission from one group on 12 channels and photoemission from seven groups on silicon. Between channels, a change in the insulator's conduction edge over the channel's valence edge was 0.68 eV off (root mean square), where 0.5 was allowed and predicting no change gives 0.70. A change of insulator was 0.69 eV off for electrons, against 0.64, and 0.87 for holes, against 0.92. Without silica, both were about twice as far off as predicting no change. Against internal photoemission, the conduction edges of insulators other than silica lay 0.5 eV too low on silicon, on average, and 0.5 eV too high on germanium. Barriers for holes were 0.7 eV too high on average, and Al₂O₃'s and HfO₂'s on silicon 0.9 to 2.3 eV too high. Nine of the alloy channels weren't compared, SiGe among them. The channel's gap, which the barrier for electrons subtracts, is unchecked, as are the density, the permittivity and the bonds.", "properties": {}}, "caveats": ["The potential feels no long-range field, and it sets where the ions near the interface end up, and so the interface's dipole. Melting eight pairs again in r²SCAN moved their mean barriers by up to 0.7 eV, and the standard errors leave that out.", "A stack has a gap if r²SCAN gives it over 0.3 eV at its one k-point. The others are averaged in, and the mean is unsound if they are the majority.", "By our own rule, a cell is partly crystallised if its cations' strongest Bragg peak is over half a perfect crystal's. Glassy ones have 0.15 to 0.4 of it, and some lie between.", "The hybrid's gaps of these glasses can miss those of real films by about 2 eV either way. Silica's is 9.9 eV against a measured 8.9 (Afanas'ev and Stesmans, 2000)."], "this_stack": {"electron_barrier_ev": 1.114, "hole_barrier_ev": 3.208, "r2scan_gap_at_one_k_point_ev": 1.332}, "mean_of_all_stacks": {"electron_barrier_ev": 1.548, "hole_barrier_ev": 2.777, "percent_with_a_gap": 100.0}, "partly_crystallised": false, "strongest_bragg_peak_of_the_cations": 0.203, "mean_atom_of_the_channel_faces": {"bonds_to_insulator_anions": 2.562, "bonds_to_insulator_cations": 0.375, "bonds_along_the_face": 0.0, "share_with_under_four_bonds": 0.0}, "largest_force_left_ev_angstrom": 0.063, "quench_ps": 14.1, "structure_from_learned_potential": {"lattice_angstrom": [[11.81, 0.0, 0.0], [0.0, 11.81, 0.0], [0.0, 0.0, 33.255]], "sites_fractional": [["In", 0.9689, 0.9958, 0.4622], ["In", 0.2313, 0.2098, 0.4398], ["In", 0.991, 0.494, 0.4404], ["In", 0.2701, 0.7914, 0.4404], ["In", 0.5019, 0.9973, 0.4426], ["In", 0.7998, 0.2506, 0.4488], ["In", 0.5063, 0.4925, 0.4477], ["In", 0.7641, 0.742, 0.4574], ["P", 0.1305, 0.3719, 0.4001], ["P", 0.3777, 0.1156, 0.3965], ["P", 0.1153, 0.8888, 0.4026], ["P", 0.3804, 0.63, 0.4029], ["P", 0.6389, 0.3649, 0.4041], ["P", 0.888, 0.1144, 0.3982], ["P", 0.6398, 0.8703, 0.4057], ["P", 0.8713, 0.6295, 0.4006], ["In", 0.0016, 0.2498, 0.3551], ["In", 0.2439, 0.9941, 0.3543], ["In", 0.004, 0.7537, 0.3573], ["In", 0.2542, 0.5049, 0.3569], ["In", 0.5056, 0.2538, 0.3568], ["In", 0.751, 0.0013, 0.3566], ["In", 0.5062, 0.7519, 0.3577], ["In", 0.748, 0.4978, 0.3569], ["P", 0.125, 0.125, 0.3107], ["P", 0.375, 0.375, 0.3107], ["P", 0.125, 0.625, 0.3107], ["P", 0.375, 0.875, 0.3107], ["P", 0.625, 0.125, 0.3107], ["P", 0.875, 0.375, 0.3107], ["P", 0.625, 0.625, 0.3107], ["P", 0.875, 0.875, 0.3107], ["In", 0.0, 0.0, 0.2663], ["In", 0.25, 0.25, 0.2663], ["In", 0.0, 0.5, 0.2663], ["In", 0.25, 0.75, 0.2663], ["In", 0.5, 0.0, 0.2663], ["In", 0.75, 0.25, 0.2663], ["In", 0.5, 0.5, 0.2663], ["In", 0.75, 0.75, 0.2663], ["P", 0.125, 0.375, 0.222], ["P", 0.375, 0.125, 0.222], ["P", 0.125, 0.875, 0.222], ["P", 0.375, 0.625, 0.222], ["P", 0.625, 0.375, 0.222], ["P", 0.875, 0.125, 0.222], ["P", 0.625, 0.875, 0.222], ["P", 0.875, 0.625, 0.222], ["In", 0.0, 0.25, 0.1776], ["In", 0.25, 0.0, 0.1776], ["In", 0.0, 0.75, 0.1776], ["In", 0.25, 0.5, 0.1776], ["In", 0.5, 0.25, 0.1776], ["In", 0.75, 0.0, 0.1776], ["In", 0.5, 0.75, 0.1776], ["In", 0.75, 0.5, 0.1776], ["P", 0.125, 0.125, 0.1332], ["P", 0.375, 0.375, 0.1332], ["P", 0.125, 0.625, 0.1332], ["P", 0.375, 0.875, 0.1332], ["P", 0.625, 0.125, 0.1332], ["P", 0.875, 0.375, 0.1332], ["P", 0.625, 0.625, 0.1332], ["P", 0.875, 0.875, 0.1332], ["In", 0.9987, 0.001, 0.0904], ["In", 0.2551, 0.2499, 0.0895], ["In", 0.9942, 0.504, 0.0874], ["In", 0.2487, 0.7514, 0.0905], ["In", 0.5013, 0.0039, 0.0874], ["In", 0.7524, 0.2479, 0.0878], ["In", 0.4983, 0.5016, 0.0872], ["In", 0.7478, 0.7485, 0.0888], ["P", 0.1351, 0.3836, 0.0478], ["P", 0.3867, 0.1401, 0.0433], ["P", 0.1257, 0.8794, 0.0479], ["P", 0.3729, 0.6358, 0.0464], ["P", 0.6261, 0.3712, 0.0447], ["P", 0.8794, 0.121, 0.0439], ["P", 0.6253, 0.8737, 0.0428], ["P", 0.861, 0.6225, 0.0417], ["In", 0.0212, 0.2483, 0.0075], ["In", 0.2523, 0.0099, 0.0083], ["In", 0.9983, 0.7532, 0.0066], ["In", 0.2522, 0.5062, 0.0019], ["In", 0.4958, 0.2757, 0.9936], ["In", 0.7643, 0.9834, 0.0012], ["In", 0.4909, 0.7624, 0.9991], ["In", 0.7144, 0.5137, 0.9975], ["O", 0.2706, 0.5029, 0.644], ["O", 0.8535, 0.1314, 0.8414], ["Ga", 0.9419, 0.0074, 0.8324], ["Ga", 0.5905, 0.6533, 0.5204], ["O", 0.6228, 0.6166, 0.4684], ["O", 0.9144, 0.1309, 0.6043], ["O", 0.2886, 0.4863, 0.7958], ["O", 0.0747, 0.4544, 0.5775], ["O", 0.907, 0.3603, 0.983], ["O", 0.5111, 0.8476, 0.819], ["Ga", 0.9486, 0.3802, 0.6709], ["O", 0.6263, 0.5396, 0.5549], ["Ga", 0.843, 0.35, 0.9357], ["O", 0.428, 0.5132, 0.7213], ["Ga", 0.2893, 0.7968, 0.8308], ["O", 0.6172, 0.1052, 0.9783], ["Ga", 0.3153, 0.6407, 0.5184], ["Ga", 0.2252, 0.4757, 0.5904], ["O", 0.979, 0.5776, 0.4999], ["O", 0.7314, 0.2223, 0.5456], ["O", 0.6292, 0.3406, 0.6012], ["O", 0.3895, 0.8902, 0.7316], ["O", 0.7497, 0.015, 0.5529], ["O", 0.558, 0.0297, 0.8885], ["O", 0.7199, 0.7897, 0.7969], ["O", 0.1577, 0.7359, 0.6365], ["O", 0.6624, 0.4332, 0.7193], ["O", 0.9207, 0.3765, 0.8856], ["Ta", 0.038, 0.6464, 0.8326], ["O", 0.3339, 0.6605, 0.8581], ["O", 0.4487, 0.7245, 0.5289], ["Ga", 0.3419, 0.2116, 0.57], ["O", 0.6813, 0.3306, 0.8581], ["O", 0.5608, 0.5032, 0.6538], ["O", 0.8252, 0.8207, 0.7183], ["O", 0.0981, 0.0244, 0.8392], ["Ga", 0.3729, 0.4228, 0.6761], ["Ga", 0.5068, 0.2557, 0.4914], ["O", 0.097, 0.2837, 0.8407], ["O", 0.6821, 0.4669, 0.7931], ["O", 0.0762, 0.1321, 0.7545], ["O", 0.3641, 0.9111, 0.9756], ["O", 0.9105, 0.819, 0.6363], ["Ta", 0.4498, 0.8915, 0.6812], ["Ga", 0.1246, 0.1424, 0.5209], ["O", 0.2749, 0.2363, 0.8022], ["O", 0.1511, 0.9073, 0.749], ["Ga", 0.1727, 0.3749, 0.7982], ["O", 0.5931, 0.6413, 0.7439], ["O", 0.4826, 0.1988, 0.5445], ["O", 0.7043, 0.0309, 0.7477], ["O", 0.4662, 0.729, 0.6718], ["O", 0.1986, 0.7168, 0.492], ["O", 0.5834, 0.1211, 0.4799], ["O", 0.1786, 0.8096, 0.9233], ["O", 0.8618, 0.5705, 0.7422], ["Ta", 0.7671, 0.8385, 0.6547], ["O", 0.1149, 0.9792, 0.6275], ["O", 0.8622, 0.351, 0.8003], ["Ta", 0.5449, 0.4566, 0.7677], ["Ga", 0.7723, 0.8957, 0.7636], ["O", 0.9939, 0.9862, 0.6881], ["Ta", 0.5789, 0.628, 0.6873], ["Ga", 0.0055, 0.087, 0.6445], ["O", 0.6767, 0.2147, 0.683], ["O", 0.2846, 0.5659, 0.9433], ["O", 0.2576, 0.1326, 0.8895], ["Ga", 0.1838, 0.7554, 0.5813], ["O", 0.4048, 0.3336, 0.4618], ["O", 0.2601, 0.4269, 0.871], ["O", 0.6825, 0.8335, 0.608], ["O", 0.4822, 0.5945, 0.8027], ["Ga", 0.1508, 0.5996, 0.6673], ["O", 0.8041, 0.3918, 0.6504], ["Ga", 0.1923, 0.1508, 0.8404], ["Ga", 0.1039, 0.9082, 0.8822], ["O", 0.3142, 0.9646, 0.8094], ["Ta", 0.0004, 0.4212, 0.5285], ["Ta", 0.8044, 0.4318, 0.7523], ["O", 0.281, 0.2981, 0.6897], ["O", 0.4858, 0.113, 0.8158], ["O", 0.0497, 0.7704, 0.5577], ["Ga", 0.1606, 0.6536, 0.9319], ["Ta", 0.1505, 0.2278, 0.7171], ["O", 0.9018, 0.8731, 0.9749], ["Ta", 0.6621, 0.0611, 0.6953], ["O", 0.5558, 0.2611, 0.9294], ["O", 0.8431, 0.4288, 0.5523], ["O", 0.0464, 0.2291, 0.6717], ["Ga", 0.6783, 0.8785, 0.5561], ["O", 0.7142, 0.6834, 0.6692], ["Ta", 0.8815, 0.1261, 0.5477], ["O", 0.0583, 0.0205, 0.9227], ["Ga", 0.0538, 0.8494, 0.6557], ["O", 0.289, 0.8751, 0.5684], ["O", 0.379, 0.5161, 0.4979], ["O", 0.0841, 0.5725, 0.8922], ["Ta", 0.0994, 0.4073, 0.8811], ["Ga", 0.0311, 0.7263, 0.507], ["O", 0.9304, 0.8202, 0.4769], ["Ga", 0.2851, 0.9869, 0.7547], ["Ga", 0.6181, 0.1026, 0.5362], ["Ga", 0.4307, 0.2491, 0.7998], ["O", 0.8992, 0.6553, 0.8473], ["O", 0.908, 0.3721, 0.4748], ["O", 0.2821, 0.7286, 0.7802], ["O", 0.0279, 0.6999, 0.7765], ["Ga", 0.447, 0.5598, 0.9472], ["O", 0.4914, 0.497, 0.8954], ["O", 0.573, 0.6041, 0.9803], ["O", 0.2251, 0.1058, 0.5623], ["O", 0.4088, 0.4234, 0.9788], ["O", 0.2203, 0.6268, 0.7172], ["O", 0.8901, 0.3374, 0.7207], ["O", 0.481, 0.3106, 0.6664], ["O", 0.1142, 0.0971, 0.4675], ["Ga", 0.1542, 0.7507, 0.7448], ["O", 0.1568, 0.1465, 0.983], ["O", 0.7688, 0.0053, 0.9358], ["O", 0.2581, 0.6184, 0.5692], ["O", 0.3793, 0.9049, 0.4766], ["O", 0.5022, 0.3057, 0.7553], ["O", 0.6164, 0.3672, 0.5], ["O", 0.6156, 0.892, 0.6875], ["O", 0.0024, 0.252, 0.5371], ["O", 0.0332, 0.5033, 0.6702], ["Ga", 0.1517, 0.151, 0.9281], ["O", 0.1068, 0.307, 0.9242], ["Ga", 0.337, 0.8353, 0.9287], ["Ga", 0.9228, 0.7066, 0.7316], ["O", 0.0459, 0.7473, 0.701], ["Ga", 0.2572, 0.003, 0.6041], ["O", 0.3423, 0.9272, 0.6449], ["O", 0.718, 0.4446, 0.9372], ["Ga", 0.584, 0.7237, 0.7928], ["O", 0.6985, 0.7696, 0.5189], ["O", 0.4417, 0.726, 0.9396], ["Ta", 0.3818, 0.514, 0.8486], ["O", 0.071, 0.4859, 0.8235], ["O", 0.3418, 0.143, 0.6219], ["O", 0.0013, 0.03, 0.533], ["O", 0.1402, 0.4269, 0.4996], ["O", 0.5389, 0.9567, 0.5464], ["O", 0.9149, 0.9523, 0.7813], ["O", 0.3102, 0.3666, 0.5643], ["Ta", 0.6501, 0.1202, 0.9246], ["Ga", 0.3244, 0.5908, 0.7561], ["O", 0.7816, 0.217, 0.9137], ["O", 0.349, 0.8936, 0.8769], ["O", 0.4758, 0.3905, 0.8225], ["O", 0.1334, 0.7846, 0.846], ["O", 0.7761, 0.0059, 0.662], ["Ga", 0.2919, 0.3847, 0.5044], ["Ga", 0.6059, 0.3899, 0.9022], ["Ta", 0.65, 0.3593, 0.6562], ["Ga", 0.4086, 0.8783, 0.5309], ["Ta", 0.6902, 0.3934, 0.5508], ["Ga", 0.0203, 0.993, 0.7417], ["O", 0.2551, 0.2308, 0.5024], ["O", 0.1278, 0.3573, 0.7466], ["O", 0.4957, 0.0638, 0.6859], ["O", 0.1004, 0.6312, 0.9817], ["Ga", 0.9132, 0.9519, 0.9271], ["O", 0.9376, 0.9007, 0.875], ["Ta", 0.4606, 0.9778, 0.8435], ["O", 0.8481, 0.1182, 0.4879], ["Ga", 0.3883, 0.18, 0.6734], ["Ta", 0.8286, 0.2855, 0.8492], ["O", 0.2799, 0.1109, 0.72]]}, "structure_after_r2scan": {"lattice_angstrom": [[11.81, 0.0, 0.0], [0.0, 11.81, 0.0], [0.0, 0.0, 33.255]], "sites_fractional": [["In", 0.9598, 0.9991, 0.4604], ["In", 0.2294, 0.2104, 0.4405], ["In", 0.9954, 0.4943, 0.4393], ["In", 0.2655, 0.7897, 0.4393], ["In", 0.496, 0.9942, 0.442], ["In", 0.792, 0.2552, 0.4465], ["In", 0.4983, 0.49, 0.447], ["In", 0.7582, 0.74, 0.4556], ["P", 0.1315, 0.3703, 0.3993], ["P", 0.3741, 0.1148, 0.3964], ["P", 0.1114, 0.8893, 0.4024], ["P", 0.3768, 0.6294, 0.4024], ["P", 0.6342, 0.3665, 0.4035], ["P", 0.8826, 0.1161, 0.3974], ["P", 0.6366, 0.8697, 0.4054], ["P", 0.8703, 0.6282, 0.4003], ["In", 0.0011, 0.2489, 0.3549], ["In", 0.2418, 0.9925, 0.3542], ["In", 0.0028, 0.7526, 0.357], ["In", 0.2534, 0.5039, 0.3562], ["In", 0.5039, 0.2519, 0.3567], ["In", 0.7486, 0.9996, 0.3561], ["In", 0.5045, 0.7506, 0.3576], ["In", 0.7475, 0.4973, 0.3566], ["P", 0.125, 0.125, 0.3107], ["P", 0.375, 0.375, 0.3107], ["P", 0.125, 0.625, 0.3107], ["P", 0.375, 0.875, 0.3107], ["P", 0.625, 0.125, 0.3107], ["P", 0.875, 0.375, 0.3107], ["P", 0.625, 0.625, 0.3107], ["P", 0.875, 0.875, 0.3107], ["In", 0.0, 0.0, 0.2663], ["In", 0.25, 0.25, 0.2663], ["In", 0.0, 0.5, 0.2663], ["In", 0.25, 0.75, 0.2663], ["In", 0.5, 0.0, 0.2663], ["In", 0.75, 0.25, 0.2663], ["In", 0.5, 0.5, 0.2663], ["In", 0.75, 0.75, 0.2663], ["P", 0.125, 0.375, 0.222], ["P", 0.375, 0.125, 0.222], ["P", 0.125, 0.875, 0.222], ["P", 0.375, 0.625, 0.222], ["P", 0.625, 0.375, 0.222], ["P", 0.875, 0.125, 0.222], ["P", 0.625, 0.875, 0.222], ["P", 0.875, 0.625, 0.222], ["In", 0.0, 0.25, 0.1776], ["In", 0.25, 0.0, 0.1776], ["In", 0.0, 0.75, 0.1776], ["In", 0.25, 0.5, 0.1776], ["In", 0.5, 0.25, 0.1776], ["In", 0.75, 0.0, 0.1776], ["In", 0.5, 0.75, 0.1776], ["In", 0.75, 0.5, 0.1776], ["P", 0.125, 0.125, 0.1332], ["P", 0.375, 0.375, 0.1332], ["P", 0.125, 0.625, 0.1332], ["P", 0.375, 0.875, 0.1332], ["P", 0.625, 0.125, 0.1332], ["P", 0.875, 0.375, 0.1332], ["P", 0.625, 0.625, 0.1332], ["P", 0.875, 0.875, 0.1332], ["In", 0.9967, 0.0023, 0.0897], ["In", 0.2533, 0.25, 0.09], ["In", 0.9923, 0.5032, 0.0867], ["In", 0.2472, 0.7529, 0.0903], ["In", 0.5019, 0.0025, 0.0874], ["In", 0.7537, 0.248, 0.0871], ["In", 0.4964, 0.5033, 0.0871], ["In", 0.7464, 0.7489, 0.0881], ["P", 0.1292, 0.3759, 0.0466], ["P", 0.3843, 0.1385, 0.0434], ["P", 0.1226, 0.8789, 0.0463], ["P", 0.3686, 0.6358, 0.0448], ["P", 0.6255, 0.3731, 0.0435], ["P", 0.8805, 0.1215, 0.0403], ["P", 0.6205, 0.8712, 0.0406], ["P", 0.8575, 0.6222, 0.0398], ["In", 0.0293, 0.2393, 0.0014], ["In", 0.2495, 0.0109, 0.0074], ["In", 0.9977, 0.7517, 0.0042], ["In", 0.243, 0.5042, 0.0024], ["In", 0.4878, 0.2773, 0.9955], ["In", 0.7632, 0.9797, 0.9996], ["In", 0.48, 0.7656, 0.9957], ["In", 0.7029, 0.5214, 0.9959], ["O", 0.2591, 0.5089, 0.6427], ["O", 0.8282, 0.124, 0.8388], ["Ga", 0.9251, 0.0044, 0.832], ["Ga", 0.5806, 0.6554, 0.5183], ["O", 0.6137, 0.6172, 0.4664], ["O", 0.9055, 0.133, 0.6024], ["O", 0.2743, 0.4964, 0.7957], ["O", 0.0643, 0.4544, 0.5753], ["O", 0.9238, 0.3516, 0.9737], ["O", 0.434, 0.859, 0.8262], ["Ga", 0.9289, 0.3901, 0.6686], ["O", 0.6163, 0.5409, 0.5524], ["Ga", 0.8311, 0.3418, 0.9334], ["O", 0.4128, 0.519, 0.7227], ["Ga", 0.2861, 0.7832, 0.8332], ["O", 0.6112, 0.0979, 0.9787], ["Ga", 0.3051, 0.6404, 0.5175], ["Ga", 0.2132, 0.4768, 0.5896], ["O", 0.973, 0.5785, 0.499], ["O", 0.7149, 0.2222, 0.5464], ["O", 0.6103, 0.3496, 0.6005], ["O", 0.3808, 0.9064, 0.7342], ["O", 0.7386, 0.014, 0.5514], ["O", 0.5166, 0.0316, 0.8933], ["O", 0.6596, 0.8378, 0.7973], ["O", 0.1395, 0.7372, 0.6356], ["O", 0.6481, 0.4595, 0.7168], ["O", 0.906, 0.363, 0.8807], ["Ta", 0.024, 0.6414, 0.8319], ["O", 0.3108, 0.6543, 0.8633], ["O", 0.4382, 0.7244, 0.5274], ["Ga", 0.3233, 0.2092, 0.5663], ["O", 0.6571, 0.3291, 0.8562], ["O", 0.5254, 0.5075, 0.6545], ["O", 0.802, 0.819, 0.7201], ["O", 0.0784, 0.0277, 0.8373], ["Ga", 0.3684, 0.4314, 0.6738], ["Ga", 0.4953, 0.2527, 0.4906], ["O", 0.0902, 0.2773, 0.8323], ["O", 0.6732, 0.4827, 0.7928], ["O", 0.0796, 0.1358, 0.7533], ["O", 0.3498, 0.9096, 0.9717], ["O", 0.893, 0.8156, 0.6381], ["Ta", 0.4366, 0.8973, 0.6831], ["Ga", 0.1104, 0.1424, 0.5204], ["O", 0.2685, 0.2525, 0.7927], ["O", 0.1386, 0.9148, 0.7464], ["Ga", 0.1637, 0.3813, 0.7935], ["O", 0.5659, 0.654, 0.7488], ["O", 0.4682, 0.1961, 0.5433], ["O", 0.6969, 0.0455, 0.7423], ["O", 0.4516, 0.7332, 0.6772], ["O", 0.1896, 0.7145, 0.4898], ["O", 0.573, 0.119, 0.4796], ["O", 0.149, 0.788, 0.9249], ["O", 0.8558, 0.5718, 0.7419], ["Ta", 0.7472, 0.8351, 0.6544], ["O", 0.1003, 0.9797, 0.6283], ["O", 0.8353, 0.3422, 0.7972], ["Ta", 0.5315, 0.4779, 0.7721], ["Ga", 0.7499, 0.908, 0.7621], ["O", 0.9722, 0.9945, 0.6882], ["Ta", 0.5596, 0.6258, 0.6918], ["Ga", 0.9906, 0.0903, 0.6441], ["O", 0.6681, 0.2224, 0.6775], ["O", 0.2694, 0.5478, 0.9408], ["O", 0.272, 0.12, 0.8764], ["Ga", 0.1724, 0.7564, 0.5809], ["O", 0.3928, 0.3305, 0.4609], ["O", 0.2441, 0.4177, 0.8676], ["O", 0.6694, 0.8256, 0.6065], ["O", 0.4669, 0.6067, 0.8094], ["Ga", 0.1394, 0.6014, 0.6658], ["O", 0.7853, 0.4064, 0.6474], ["Ga", 0.1825, 0.1418, 0.8246], ["Ga", 0.1029, 0.9015, 0.8784], ["O", 0.2845, 0.0248, 0.8046], ["Ta", 0.9889, 0.4217, 0.5265], ["Ta", 0.7887, 0.4373, 0.7508], ["O", 0.2666, 0.3091, 0.6855], ["O", 0.4695, 0.1337, 0.8236], ["O", 0.0415, 0.7755, 0.5557], ["Ga", 0.1421, 0.6318, 0.9309], ["Ta", 0.1397, 0.2394, 0.7132], ["O", 0.8997, 0.8729, 0.9725], ["Ta", 0.6515, 0.0686, 0.6902], ["O", 0.5435, 0.2565, 0.9309], ["O", 0.8301, 0.427, 0.5487], ["O", 0.0315, 0.2355, 0.6699], ["Ga", 0.6691, 0.8772, 0.5552], ["O", 0.6915, 0.6815, 0.6708], ["Ta", 0.868, 0.1274, 0.546], ["O", 0.0625, 0.0111, 0.9189], ["Ga", 0.0367, 0.8517, 0.6557], ["O", 0.2797, 0.8756, 0.5689], ["O", 0.368, 0.5155, 0.4969], ["O", 0.0658, 0.5573, 0.8893], ["Ta", 0.0812, 0.3918, 0.875], ["Ga", 0.0233, 0.7283, 0.5052], ["O", 0.9239, 0.8201, 0.4742], ["Ga", 0.267, 0.0035, 0.7503], ["Ga", 0.6043, 0.1014, 0.5363], ["Ga", 0.4238, 0.2606, 0.7972], ["O", 0.8834, 0.6549, 0.8441], ["O", 0.904, 0.3746, 0.472], ["O", 0.2703, 0.7339, 0.7794], ["O", 0.0167, 0.7009, 0.7762], ["Ga", 0.4327, 0.5577, 0.9475], ["O", 0.4767, 0.4904, 0.8963], ["O", 0.5657, 0.6107, 0.9753], ["O", 0.2047, 0.1024, 0.5626], ["O", 0.4043, 0.4254, 0.9804], ["O", 0.2029, 0.6347, 0.7158], ["O", 0.8676, 0.3426, 0.7171], ["O", 0.4689, 0.3099, 0.6662], ["O", 0.1046, 0.1033, 0.4666], ["Ga", 0.1396, 0.7584, 0.7451], ["O", 0.1698, 0.1439, 0.9748], ["O", 0.7613, 0.0038, 0.9323], ["O", 0.2453, 0.6194, 0.568], ["O", 0.3716, 0.9042, 0.476], ["O", 0.5054, 0.3232, 0.7562], ["O", 0.603, 0.3667, 0.4989], ["O", 0.603, 0.8966, 0.6864], ["O", 0.991, 0.2522, 0.5355], ["O", 0.0192, 0.5084, 0.6668], ["Ga", 0.1618, 0.1349, 0.9195], ["O", 0.1042, 0.2805, 0.9133], ["Ga", 0.3034, 0.8236, 0.9292], ["Ga", 0.9089, 0.713, 0.733], ["O", 0.0289, 0.7587, 0.702], ["Ga", 0.2441, 0.0026, 0.6047], ["O", 0.3269, 0.9268, 0.6468], ["O", 0.7096, 0.44, 0.9363], ["Ga", 0.5348, 0.7536, 0.7967], ["O", 0.6888, 0.7711, 0.5169], ["O", 0.4163, 0.7208, 0.9378], ["Ta", 0.3651, 0.5115, 0.8517], ["O", 0.0535, 0.4807, 0.8197], ["O", 0.3308, 0.1415, 0.6191], ["O", 0.9842, 0.0289, 0.5297], ["O", 0.1295, 0.4231, 0.4966], ["O", 0.5287, 0.9547, 0.5462], ["O", 0.8981, 0.9557, 0.7795], ["O", 0.2984, 0.3676, 0.5641], ["Ta", 0.6339, 0.1129, 0.9254], ["Ga", 0.3038, 0.5953, 0.7546], ["O", 0.7612, 0.2145, 0.9109], ["O", 0.2819, 0.8996, 0.8779], ["O", 0.4614, 0.4017, 0.8221], ["O", 0.1216, 0.7757, 0.8433], ["O", 0.7589, 0.0042, 0.6562], ["Ga", 0.281, 0.3854, 0.5044], ["Ga", 0.5932, 0.3847, 0.9033], ["Ta", 0.6321, 0.3696, 0.6551], ["Ga", 0.398, 0.8779, 0.5306], ["Ta", 0.6767, 0.3939, 0.5494], ["Ga", 0.0065, 0.0017, 0.7413], ["O", 0.249, 0.2286, 0.5049], ["O", 0.1118, 0.3685, 0.7421], ["O", 0.4853, 0.0679, 0.682], ["O", 0.0886, 0.6155, 0.9821], ["Ga", 0.9087, 0.9479, 0.9246], ["O", 0.9293, 0.8962, 0.8731], ["Ta", 0.4006, 0.0165, 0.852], ["O", 0.8349, 0.1256, 0.4869], ["Ga", 0.373, 0.1828, 0.6704], ["Ta", 0.8027, 0.2779, 0.8469], ["O", 0.2667, 0.1175, 0.7116]]}, "definitions": "The barrier for holes is the channel's valence edge less the insulator's, and that for electrons is the insulator's conduction edge less the channel's. By our own rule, the glass's valence edge passes over one filled level for every 20 anions, which in oxides usually puts it 0.2 to 0.7 eV under the highest, and with nitrogen can put it further. Its conduction edge passes over up to as many empty levels that are spread over fewer than ten atoms.", "run_times": ["r²SCAN and HSE06 on the channel's crystal in our DFT code (8 atoms): 28 s on 16 vCPUs (AMD EPYC).", "melt, quench and vibrations of the glass with PET-MAD, 6 runs (112 atoms): 1,640 to 2,777 s each on 4 vCPUs (AMD EPYC).", "r²SCAN relaxation of the glass in our DFT code, 6 runs (112 atoms): 153 to 510 s each on 16 vCPUs (AMD EPYC, Intel Xeon).", "levels of the glass in our DFT code, once with HSE06 and twice with dielectric-dependent PBE0, 6 runs (112 atoms): 334 to 880 s each on 16 vCPUs (AMD EPYC, Intel Xeon).", "melt and quench of the insulator on the channel with PET-MAD, 10 runs (257 atoms): 969 to 1,777 s each on 16 vCPUs (AMD EPYC, Intel Xeon).", "r²SCAN relaxation of the stack in our DFT code, 10 runs (257 atoms): 211 to 493 s each on 16 vCPUs (AMD EPYC, Intel Xeon)."]}